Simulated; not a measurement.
{"formula": "Rb2Eu2SbAs", "space_group": "P4mm", "property": "magnetic ground state among collinear orders", "method": {"name": "r²SCAN+rVV10", "program": "dft", "known_error": "On compounds whose moments are Eu's in our tests, it told rightly whether a magnet has a net moment or is an antiferromagnet in 40 of 65, gave a net moment to 25 of the 51 antiferromagnets, and gave moments to all 6 that have no magnetic order. Its competing phases and elements may have used any of our builds. Put on one zero, their energies agreed within 0.13 meV per atom in nine of ten, but about one magnetic run in fifty ended in another state."}, "notes": ["The moments are spins alone, and a site's is that within a sphere whose radius is about 0.4 of its atom's shortest bond.", "The values with spin–orbit coupling rest on a further run, with no atom moved and the spins started along c. All the others leave it out.", "r²SCAN can make the volume of a compound of divalent Eu 5% too small.", "r²SCAN puts europium's filled 4f states too high, so the real gap may be much wider than r²SCAN's.", "The ground state's two gaps alone don't show whether spin–orbit coupling has inverted the bands.", "With spin–orbit coupling a gap in r²SCAN+rVV10 is usually too narrow, unless the bands are inverted, so it needn't be nearer the real one than the gap without."], "caution": "Some of these results are doubtful; see the notes after them.", "values": {"magnetic_order": "ferromagnetic", "kind_of_order_is_decided_in_this_method": true, "net_moment_μB_per_formula_unit": 14.0, "magnetisation_T": 0.68, "site_moments_μB": {"Eu": 6.87, "Sb": -0.07, "As": -0.08}, "with_spin_orbit": {"sizes_of_spin_moments_μB": {"Eu": 6.84}, "net_spin_moment_μB_per_formula_unit": 13.96}, "without_it_on_the_same_k_points": {"sizes_of_spin_moments_μB": {"Eu": 6.87}, "net_spin_moment_μB_per_formula_unit": 14.0}, "list_of_orders": [{"order": "parallel spins", "energy_meV_per_magnetic_atom": 0}, {"order": "spins opposed in none of the Eu–Eu pairs at 3.78 Å, none at 5.35 Å and all at 8.34 Å", "energy_meV_per_magnetic_atom": 1.0}, {"order": "spins opposed in 1/4 of the Eu–Eu pairs at 3.78 Å, half at 5.35 Å and none at 8.34 Å", "energy_meV_per_magnetic_atom": 4.2}, {"order": "spins opposed in half of the Eu–Eu pairs at 3.78 Å, all at 5.35 Å and all at 8.34 Å", "energy_meV_per_magnetic_atom": 7.3}, {"order": "spins opposed in all of the Eu–Eu pairs at 3.78 Å, none at 5.35 Å and all at 8.34 Å", "energy_meV_per_magnetic_atom": 23}]}, "structure": {"cell": {"a": 5.35, "c": 8.335}, "sites": [["Rb", "1a", 0, 0, 0], ["Rb", "1b", 0.5, 0.5, 0.2533], ["Eu", "2c", 0.5, 0, 0.6445], ["Sb", "1a", 0, 0, 0.4259], ["As", "1b", 0.5, 0.5, 0.8231]], "relaxed_in": "r²SCAN+rVV10", "starting_structure": "a calculated one from the Open Quantum Materials Database"}, "ground_state": {"method": "r²SCAN+rVV10", "program": "dft", "energy_above_hull_meV_per_atom": 76}, "notes_on_the_results": {"notes": ["By their coarse meshes of k-points, the list's energies can be several meV off.", "This is the lowest state found from nine collinear starts. The list's distances and energies, per Eu, are from rougher runs with fewer k-points, on the structure relaxed from parallel spins. With the full k-points, and relaxed only where that promised a gain, the best other state lies 1.1 meV per Eu higher. The list leaves out further states, from +7.3 up."]}}